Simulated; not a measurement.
{"formula": "NaSr3Y(PO4)3F", "space_group": "P-3", "property": "elastic stiffness", "method": {"name": "r²SCAN, from the stresses under strains of about 1% with the atoms relaxed, at 0 K", "program": "dft", "known_error": "In our tests of r²SCAN on semiconductors and insulators without moments, the bulk modulus was typically 6% from the measured one (167 crystals), and the shear modulus 4%, mostly too high (57)."}, "notes": ["The constants are the independent ones, in Voigt's notation, with x along a and y in the plane of a and b.", "The first three moduli are a polycrystal's, as Hill's means of Reuss's and Voigt's bounds, and they give the sound speeds and the Debye temperature. The hydrostatic bulk modulus is a single crystal's, in the limit of zero pressure. The minimum conductivity is Cahill's estimate of what vibrations alone would carry in the same solid fully disordered, at high temperature, and isn't the crystal's.", "An elastically stable crystal can still have unstable vibrations.", "The remaining notes are on the crystal's structure and ground state.", "The gap in r²SCAN is typically 20 to 30% too narrow, by our tests."], "structure": {"cell": {"a": 9.524, "c": 7.118}, "sites": [["Na", "2d", "1/3", "2/3", 0.0241], ["Sr", "6g", 0.0218, 0.2595, 0.2397], ["Y", "2d", "1/3", "2/3", 0.5241], ["P", "6g", 0.031, 0.407, 0.7386], ["O", "6g", 0.0438, 0.3035, 0.8953], ["O", "6g", 0.1075, 0.3803, 0.5595], ["O", "6g", 0.1332, 0.5907, 0.7766], ["O", "6g", 0.1489, 0.6446, 0.2873], ["F", "2c", 0, 0, 0.2888]], "relaxed_in": "r²SCAN", "starting_structure": "a calculated one from the Materials Cloud three-dimensional crystals database, as copied in the data set Massive Atomic Diversity"}, "values": {"bulk_modulus_GPa": 82.0, "shear_modulus_GPa": 40.6, "young_modulus_GPa": 105, "poisson_ratio": 0.29, "elastically_stable": true, "elastic_constants_GPa": {"C11": 141, "C12": 53.9, "C13": 45.3, "C33": 167, "C44": 33.0, "C14": 5.0, "C15": 5.8}, "density_g_per_cm3": 4.03, "hydrostatic_bulk_modulus_GPa": 81.9, "bulk_modulus_bounds_GPa": [81.9, 82.0], "shear_modulus_bounds_GPa": [39.0, 42.2], "universal_anisotropy_index": 0.42, "bulk_over_shear_modulus": 2.02, "young_moduli_along_x_y_z_GPa": [112, 112, 146], "linear_compressibilities_along_x_y_z_per_TPa": [4.28, 4.28, 3.66], "longitudinal_sound_speed_km_per_s": 5.81, "transverse_sound_speed_km_per_s": 3.17, "mean_sound_speed_km_per_s": 3.54, "debye_temperature_K": 445, "minimum_lattice_thermal_conductivity_W_per_m_K": 1.2}, "ground_state": {"method": "r²SCAN", "program": "dft", "energy_above_hull_meV_per_atom": 0, "magnetic_order": "none"}, "run_times": {"this_property": ["r²SCAN relaxation in a fixed cell for the elastic constants, 5 runs (42 atoms, 36 k-points): from 21 s (3 steps) to 61 s (6 steps) on 16 vCPUs (AMD EPYC), summing to 3.8 min."]}}